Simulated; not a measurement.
{"formula": "Y6SeO12", "space_group": "R-3", "property": "point defect", "of": {"defect": "interstitial H"}, "method": {"name": "r²SCAN supercell at one k-point, searched from several starting structures in PBEsol, corrected for its size, and set against HSE06's band edges", "program": "VASP 6.6.1, with our DFT code for the band edges and the permittivity, and pydefect 0.10.1 for the correction"}, "notes": ["Charges from +1 to −1 were calculated, in a supercell of 76 atoms whose images lie 9.7 Å apart. There, at one mean-value k-point, away from Γ, VASP relaxed twelve defect structures with PBEsol, and then, with r²SCAN, the best at each charge that the defect held. A relaxation stops, often at its first step in the second functional, once it is predicted to gain under 4 meV more in the first or 8 meV in the second, and that gain is counted. One that runs out of steps may have up to 50 meV left. The size correction (after Kumagai and Oba) uses a static permittivity of 14.3 to 15.6 by axis.", "Only its likeliest places were calculated, so a lower one may have been missed. Only the nearest neighbours are listed, so longer bonds may be left out. HSE06 often makes so wide a gap too narrow, by a few tenths of an eV or, in the widest, by over 2 eV, so levels may lie further from one edge or both than is given, and one just inside the true gap may be missed. The edges' error also passes into the formation energies of charged states, and of those with a shallow or localised carrier.", "The remaining notes are on the crystal's structure and ground state.", "The gap in r²SCAN is typically 20 to 30% too narrow, by our tests."], "structure": {"cell": {"a": 9.664, "c": 9.29}, "sites": [["Y", "18f", 0.045, 0.2554, 0.6456], ["Se", "3a", 0, 0, 0], ["O", "18f", 0.0337, 0.2266, 0.4033], ["O", "18f", 0.0436, 0.1772, 0.8925]], "relaxed_in": "r²SCAN", "starting_structure": "a guess, made by putting other elements into another crystal's structure, and relaxing or resizing it with learned potentials"}, "values": {"host_band_gap_eV": 3.92, "stable_charges": [1, -1], "transition_levels": [{"charges": "+1/-1", "above_valence_band_eV": 2.48, "below_conduction_band_eV": 1.44}], "formation_energy_with_fermi_level_at_valence_band_top_eV": {"+1": -0.93, "0": 1.96, "-1": 4.04}, "formation_energy_with_fermi_level_in_mid_gap_eV": 1.03, "growth_for_these_energies": {"chemical_potentials_from_elements_at_0_K_eV": {"H": -1.47}, "in_equilibrium_with": ["the phases into which the crystal would decompose, in its place", "solid Y₂O₃ from the Materials Project", "solid Y₂O₂(SeO₄) (structure by analogy)", "solid YO(OH) from the Materials Project", "solid Y₂(SeO₃)₃ (structure by analogy)"]}, "capture_of_a_carrier": {"charge_before": -1, "captures": "hole", "zero_phonon_line_eV": 2.08, "relaxation_energy_eV": 0.76, "mean_phonon_energy_meV": 59, "huang_rhys_factor": 12.9, "classical_barrier_to_nonradiative_capture_eV": 0.57, "emission_peak_if_radiative_eV": 1.31, "emission_width_at_300_K_eV": 0.55}}, "ground_state": {"method": "r²SCAN", "program": "our DFT code", "energy_above_hull_meV_per_atom": 8, "magnetic_order": "none"}, "notes_on_the_results": {"notes": ["Aligned by the mean electrostatic potential, HSE06's valence-band top lies 0.77 eV below r²SCAN's, and its conduction-band bottom 0.42 eV above r²SCAN's, whose gap is 2.72 eV with the supercell's settings. Unless it is said below, a deep level stays put while those edges move, so its depth changes by that edge's shift.", "The level (+1/−1) takes more than one electron at once (negative U), and there the charge 0 lies 0.41 eV higher.", "At a charge of +1, it has 1 O at 0.99 Å. At a charge of −1, it has 1 O at 0.99 Å.", "By these energies the crystal can't form from O₂ at 1000 K and 1 bar (−1.10 eV for O), so, of the growths that its competing phases allow, the one that needs the least of that gas is taken, whether or not it is the best. These energies put the crystal 8 meV per atom above its competing phases of other formulas, which is within the functional's error, so it is taken as level with them, which narrows the chemical potentials' range or fixes them. From H₂ gas at 1000 K and 1 bar, whatever else that would form, H⁺ costs −1.69 eV with the Fermi level at the valence-band top.", "At a charge of −1 the defect can capture a hole from the valence-band top, which frees 2.08 eV. The atoms then move, by 2.8 amu^½ Å in mass-weighted distance, and give 0.76 eV to phonons, so the emission peaks at 1.31 eV. Of that relaxation, 0.13 eV is the correction for the cell's size, mostly for the ions' polarisation beyond it. The motion and its forces are only those within the cell. By the forces that set off that motion, the phonons' mean energy is 59 meV, and so the Huang–Rhys factor is 13. That makes the band 0.50 eV wide at half its height in the cold, and 0.55 eV at 300 K. The two states' parabolas cross 0.57 eV up, which is the classical barrier to capture without light. Any error in HSE06's gap passes into these energies. This capture is at the level (0/−1), 2.08 eV above the valence-band top and 1.84 eV below the conduction-band bottom. That isn't among the levels above, since the state at a charge of 0 misses being stable by 0.41 eV where it comes nearest. In that state, with one unpaired electron and 89% of the atoms' spin on one Se and six O, it has 1 O at 0.99 Å. Stiff modes rule the phonons' mean energy, so the Huang–Rhys factor is a lower bound. The hole is taken from its band's edge, though by this method it first traps itself in this crystal, by 0.72 eV, which would lower the zero-phonon line by as much. In our tests in GaN, this method's emission peaks were 0.15 to 0.9 eV too low.", "In r²SCAN the lowest state at a charge of −1 came from the proton's own structure, and lies 1.88 eV below the best from the other starting structures. From +1 to that state the H stays bonded to O, and one Se–O bond lengthens from 1.88 to 2.49 Å.", "H is bonded at −1 as it is at +1, so it isn't a hydride there, and the two electrons are on the host.", "Steam and hydrogen's other gaseous compounds are counted only as solids at 0 K, so in a crystal that hydrogen reduces easily the true formation energy is higher. With the Fermi level less than 0.93 eV above the valence-band top its energy is below zero, so it would form until it had pushed the Fermi level back."], "on_the_method": {"known_error": "This sort of defect wasn't checked systematically, but donors' levels deeper than 0.1 eV were 0.4 eV from measured ones on average, and anion vacancies' 0.6 eV; formation energies were 0.5 eV off for Schottky and Frenkel pairs, nearly all in halides, and a like calculation of neutral oxygen vacancies was 0.8 eV off."}}, "run_times": {"this_property": ["Our DFT code, r²SCAN single point (19 atoms, 54 k-points): 7 s on 4 vCPUs (Intel Xeon).", "Our DFT code, HSE06 single point with band energies (19 atoms, 54 k-points, bands at 1 k-point): 68 s on 16 vCPUs (Intel Xeon).", "Our DFT code, r²SCAN single point with band energies (19 atoms, 100 k-points, bands at 4 k-points): 12 s on 4 vCPUs (Intel Xeon).", "Our DFT code, r²SCAN DFPT Γ-point phonons, permittivity and Born charges with their ground state (19 atoms, 81 k-points, further k-points of its own for the field's response): 54 s on 16 vCPUs (AMD EPYC).", "pydefect, finite-size charge corrections, 14 runs: 2 to 5 s each on 4 vCPUs (AMD EPYC), summing to 45 s.", "Its runs, timed or not, include those on the perfect crystal, and any on an element, but not those behind its hull of competing phases."]}}